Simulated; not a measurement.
{"title": "On amorphous AlF₃, one Al atom takes 1 NH₃", "sort": "ligand addition", "process": "A model of a step in thermal atomic layer etching. Materials and reagents are varied systematically, so this pair needn't be a known or workable etch.", "surface": "amorphous AlF₃. The reacting atom is one of the top Al atoms, chosen for its low coordination. It starts with 5 F as neighbours, of which 1 F is terminal.", "notation": "Each energy is that of its equation's right side less the left, so it's negative where energy is released. What isn't in square brackets is a gas.", "series": [{"series": "On fluorides and fluorinated surfaces, a metal atom takes 1 NH₃", "what_changes": "the surface", "here": "amorphous AlF₃"}, {"series": "On surfaces of AlF₃, a metal atom takes 1 NH₃", "what_changes": "the face or the site", "here": "amorphous AlF₃"}, {"series": "On amorphous AlF₃, one Al atom takes 1 of a neutral base", "what_changes": "the ligand", "here": "NH₃"}, {"series": "On amorphous AlF₃, one Al atom takes one NH₃ after another", "what_changes": "their number", "here": 1}], "method": {"slab": "The slab is the lowest of 16 melts that were quenched within about 25 ps by the learned potential PET-MAD with D3(BJ). Both its sides were relaxed in r²SCAN+rVV10 before its lowest atoms were held. For this record DFT relaxed all but the 46 held atoms of the slab's 104 (Al₂₆F₇₈), in a periodic cell of 11.80 by 11.80 Å at 90° (1.39 nm²) that is 30 Å high.", "dft": "Plane-wave PAW DFT in our DFT code, with a cutoff of 570 eV (around which the plane waves fade out), the Γ point alone, Gaussian smearing of 0.02 eV and a dipole correction. Each gas is one molecule in a box, at the same cutoff. Structures were converged on r²SCAN+rVV10's own forces, to 0.03 eV/Å unless a doubt says otherwise, by our optimiser, in which a learned potential only chooses the next point. Each energy is then a single point with a search for lower electronic states, magnetic ones included. The values in HSE06-D3(BJ), rev-vdW-DF2, RPBE and ωB97M-V are such single points on r²SCAN+rVV10's structures, and not those methods' own minima or saddles. RPBE has no dispersion term, so can put a state that dispersion binds, as it does a large adsorbed molecule, far too high.", "search": "Each changed surface was searched with the potential PET-MAD-S 1.6, learned from r²SCAN without spin, with D3(BJ) added, in 144 to 576 relaxations from random starts, short hot dynamics, ligands placed anew and hops of anions. Only forms in which every ligand is whole and bonded to the reacting atom, and no other metal atom has moved by over 1.6 Å, were counted. Those counts include a deeper search, from new starts and with more moves of anions, for the surface without its Al atom and 3 F. The vacancy was also searched without the limit on moves, which gained 0.1 eV at most. More starts were then made from these states' forms and their relatives' (with other ligands, or more or fewer, on this slab or a like one), and most were first relaxed and ranked with a second learned potential. Such a start led DFT to the given form of [the surface with 1 NH₃ on its Al atom]. This record's counts and times leave out that ranking, and the starts that weren't kept. Molecules' shapes and spins were searched with the learned potential OrbMol-v2. DFT relaxed the lowest one or few of each, and its own lowest is given. A lower form may exist."}, "known_errors": ["This sort of step hasn't been checked against measurements on surfaces.", "A search with twice the effort and another seed led DFT to a form of one of the changed surfaces over 0.1 eV lower in 11 of 46 repeated cases (by up to 1.33 eV). Those repeats were made without any deeper search. On halides, slabs with 1.5 to 2.1 times the atoms changed 12 cases' energies by 0.076 eV on average (2.1% of their mean size), and by at most 0.22. VASP, on the same structures and where it found the same total moments, changed 26 cases' energies by 0.035 eV on average (1.3% of their mean size), and by at most 0.18. A finer k-mesh changed 24 cases' energies by 0.007 eV on average (0.2% of their mean size), and by at most 0.08.", "With two or more ligands on the atom, one search alone can miss a far lower form. ", "Molecules and crystals passed our check of the changes between like cases, against measured or tabulated enthalpies, which include the vibrations that these energies lack. r²SCAN+rVV10's mean errors, with their shares of the enthalpies' mean size, were 0.17 eV (5%) for 19 sublimations of halides, 0.10 eV (9%) for 13 gaseous dimers and adducts, 0.31 eV (33%) for 9 gas reactions that each exchange two to four F for Cl (half of it from InF₃ alone) and 0.33 eV (35%) for 4 reactions that form gaseous acetylacetonates. In the first two groups its values mostly lie above the enthalpies. On r²SCAN+rVV10's structures the four shares were 4, 8, 50 and 52% in HSE06-D3(BJ); 11, 10, 39 and 46% in rev-vdW-DF2; 43, 42, 41 and 53% in RPBE; 4, 5, 35 and 24% in ωB97M-V.", "Energies are electronic ones, extrapolated to no smearing, with no zero-point, thermal or entropy terms and no spin–orbit coupling. They hold for this slab and coverage, and the slab's size wasn't varied for this case.", "These are differences between minima. No barrier was calculated, nor any decomposition of the ligands, and each gas is the one written molecule, though some would condense or form larger ones."], "doubts": ["An amorphous surface has many unlike sites, and this is one site of one small model."], "values": [{"quantity": "energy to take up the last ligand", "definition": "[the starting surface] + NH₃ → [the surface with 1 NH₃ on its Al atom]", "eV": {"r²SCAN+rVV10": -1.4, "HSE06-D3(BJ)": -1.41, "rev-vdW-DF2": -1.35, "RPBE": -1.12, "ωB97M-V": -1.35}, "agreement": "The 4 methods with dispersion agree on the sign, and span 0.06 eV, or 4% of r²SCAN+rVV10's value. RPBE, without dispersion, has the same sign as r²SCAN+rVV10."}, {"quantity": "energy for the atom to leave with its ligands", "definition": "[the surface with 1 NH₃ on its Al atom] → [the surface without its Al atom and 3 F] + AlF₃(NH₃)", "eV": {"r²SCAN+rVV10": 3.91, "HSE06-D3(BJ)": 3.53, "rev-vdW-DF2": 3.33, "RPBE": 2.05, "ωB97M-V": 3.75}, "agreement": "The 4 methods with dispersion agree on the sign, and span 0.58 eV, or 15% of r²SCAN+rVV10's value. RPBE, without dispersion, has the same sign as r²SCAN+rVV10."}, {"quantity": "energy for the atom to leave as its plain halide", "definition": "[the starting surface] → [the surface without its Al atom and 3 F] + AlF₃", "eV": {"r²SCAN+rVV10": 4.39, "HSE06-D3(BJ)": 3.93, "rev-vdW-DF2": 3.69, "RPBE": 2.43, "ωB97M-V": 4.2}, "agreement": "The 4 methods with dispersion agree on the sign, and span 0.70 eV, or 16% of r²SCAN+rVV10's value. RPBE, without dispersion, has the same sign as r²SCAN+rVV10."}, {"quantity": "energy of the whole removal from this site", "definition": "[the starting surface] + NH₃ → [the surface without its Al atom and 3 F] + AlF₃(NH₃)", "eV": {"r²SCAN+rVV10": 2.52, "HSE06-D3(BJ)": 2.11, "rev-vdW-DF2": 1.98, "RPBE": 0.94, "ωB97M-V": 2.4}, "agreement": "The 4 methods with dispersion agree on the sign, and span 0.54 eV, or 21% of r²SCAN+rVV10's value. RPBE, without dispersion, has the same sign as r²SCAN+rVV10."}], "notes": ["In the search for the surface with 1 NH₃ on its Al atom, the learned potential met a form 0.65 eV below the given one, in which a ligand was no longer bonded to the reacting atom, and which DFT didn't calculate. That form was passed over, so the state may be metastable.", "With 1 NH₃, 1 of the surface's own F has gone to a new site, and that state's energy includes this, on which the methods can differ much."], "states": {"about": "All of these are r²SCAN+rVV10's, unless a key names another method. An atom's number is its place in the cell, and a bonded neighbour is any atom within about 1.3 times the sum of the covalent radii. A slab's gap and edges are those of the whole thin slab at its k-points, surface states and underside included, so they aren't the material's own. Where a molecule has no bound empty level, its LUMO is a state of its box. The dipole is the whole cell's, and is positive where its positive end is on top. Numbers differ from state to state. Positions are those of the reacting atom, its ligands and their bonded neighbours, or of the atoms around a vacancy, with the vacuum along +z.", "each": [{"state": "the starting surface", "formula": "Al₂₆F₇₈", "bonded_neighbours_Å": {"Al17": "F99 1.64, F79 1.80, F37 1.80, F102 1.83, F95 1.86"}, "bonds_that_tie_it_to_the_surface_Å": {"Al17": [1.8, 1.8, 1.83, 1.86]}, "bader_charges_e": {"Al17": 2.64}, "gap_eV": {"r²SCAN+rVV10": 6.56, "HSE06-D3(BJ)": 7.94}, "band_edges_from_the_vacuum_eV": {"r²SCAN+rVV10": {"highest_filled": -9.36, "lowest_empty": -2.8}, "HSE06-D3(BJ)": {"highest_filled": -10.57, "lowest_empty": -2.63}}, "dipole_e_Å": 0.62, "positions_Å": "Al17 8.90 16.93 15.01; F37 7.12 16.92 14.73; F79 10.69 17.07 14.83; F95 8.91 18.77 14.82; F99 8.87 16.38 16.55; F102 8.98 15.66 13.69"}, {"state": "the surface with 1 NH₃ on its Al atom", "formula": "Al₂₆NH₃F₇₈", "other_starts_relaxed_by_dft_lie_higher_by_eV": [0.06, 0.25], "bonded_neighbours_Å": {"Al17": "F99 1.65, F37 1.80, F102 1.81, F79 1.82, N105 1.98"}, "bonds_that_tie_it_to_the_surface_Å": {"Al17": [1.8, 1.81, 1.82]}, "ligands'_bonds_to_metal_atoms_Å": ["NH₃: N105–Al17 1.98"], "rise_from_its_starting_place_Å": 0.15, "bader_charges_e": {"Al17": 2.62, "N105": -1.27, "sum over the ligands": 0.06}, "gap_eV": {"r²SCAN+rVV10": 6.51, "HSE06-D3(BJ)": 7.87}, "band_edges_from_the_vacuum_eV": {"r²SCAN+rVV10": {"highest_filled": -8.44, "lowest_empty": -1.92}, "HSE06-D3(BJ)": {"highest_filled": -9.64, "lowest_empty": -1.77}}, "dipole_e_Å": 1.34, "positions_Å": "Al17 8.78 16.31 15.16; F37 7.10 16.84 14.76; F79 10.41 17.05 14.80; F99 8.83 14.93 16.06; F102 8.85 15.55 13.52; N105 8.71 17.58 16.68; H106 9.48 17.43 17.31; H107 8.77 18.54 16.31; H108 7.85 17.48 17.22"}, {"state": "NH₃", "formula": "NH₃", "bader_charges_e": {"N1": -1.05}}, {"state": "the surface without its Al atom and 3 F", "formula": "Al₂₅F₇₅", "other_starts_relaxed_by_dft_lie_higher_by_eV": [0.28, 0.29, 0.43, 0.45, 0.72], "bonded_neighbours_Å": {"F36": "Al21 1.72, Al14 1.96", "F92": "Al14 1.66", "Al10": "F100 1.73, F44 1.73, F66 1.75, F70 1.76, F59 1.83", "Al14": "F92 1.66, F35 1.85, F45 1.86, F66 1.86, F89 1.87, F36 1.96", "Al21": "F26 1.71, F36 1.72, F37 1.75, F42 1.80, F75 1.82", "Al23": "F76 1.71, F97 1.73, F59 1.74, F96 1.76, F34 1.80", "F96": "Al23 1.76, Al16 1.88", "Al16": "F30 1.63, F87 1.76, F88 1.80, F81 1.87, F96 1.88"}, "gap_eV": {"r²SCAN+rVV10": 6.15, "HSE06-D3(BJ)": 7.52}, "dipole_e_Å": 0.1, "positions_Å": "Al10 11.56 5.80 13.32; Al14 8.76 7.96 13.40; Al16 12.35 1.02 14.53; Al21 5.82 6.28 13.56; Al23 10.15 2.70 12.50; F36 7.53 6.43 13.46; F92 8.89 7.92 15.05; F96 10.89 2.07 13.97"}, {"state": "AlF₃(NH₃)", "formula": "AlNH₃F₃", "bonded_neighbours_Å": {"Al1": "F2 1.65, F4 1.65, F3 1.65, N5 1.99"}, "bader_charges_e": {"Al1": 2.6, "F2": -0.89, "F3": -0.89, "F4": -0.89, "N5": -1.23}, "homo_lumo_gap_eV": {"r²SCAN+rVV10": 7.77, "HSE06-D3(BJ)": 8.59}, "positions_Å": "Al1 8.15 7.11 8.16; F2 9.35 6.44 7.25; F3 6.66 6.39 8.08; F4 8.59 7.71 9.64; N5 7.81 8.79 7.16; H6 8.42 8.87 6.35; H7 7.97 9.61 7.75; H8 6.85 8.83 6.83"}, {"state": "AlF₃", "formula": "AlF₃", "bonded_neighbours_Å": {"Al1": "F4 1.63, F3 1.63, F2 1.63"}, "bader_charges_e": {"Al1": 2.6, "F4": -0.87}}]}, "run_times": ["r²SCAN+rVV10 relaxation in our DFT code, with the learned potential PET-MAD choosing the steps, 15 runs (100 to 108 atoms): 39 to 250 s each on 16 vCPUs (AMD EPYC, AMD EPYC 9755, Intel Xeon).", "r²SCAN+rVV10 single point in our DFT code, with a search for lower electronic states, 15 runs (100 to 108 atoms): 46 to 218 s each on 16 vCPUs (AMD EPYC, AMD EPYC 9755, Intel Xeon).", "search for low forms with the learned potential PET-MAD and D3(BJ), 3 runs (100 to 108 atoms): 1,543 to 2,497 s each on 16 vCPUs (AMD EPYC).", "search for low forms with the learned potential PET-MAD and D3(BJ), 4 runs (100 to 104 atoms): 1,318 to 2,254 s each on 32 vCPUs (AMD EPYC).", "rev-vdW-DF2 single point in our DFT code, with a search for lower electronic states, 4 runs (100 to 108 atoms): 31 to 79 s each on 16 vCPUs (AMD EPYC, AMD EPYC 9755).", "RPBE single point in our DFT code, with a search for lower electronic states, 4 runs (100 to 108 atoms): 21 to 107 s each on 16 vCPUs (AMD EPYC, AMD EPYC 9755, Intel Xeon).", "HSE06-D3(BJ) single point in our DFT code, with a search for lower electronic states, 2 runs (100 to 104 atoms): 11 s each on one H200.", "ωB97M-V single point in our DFT code, with a search for lower electronic states, 2 runs (100 to 104 atoms): 31 to 33 s each on one H200.", "HSE06-D3(BJ) single point in our DFT code, with a search for lower electronic states, 2 runs (100 to 108 atoms): 17 to 19 s each on one H100.", "ωB97M-V single point in our DFT code, with a search for lower electronic states, 2 runs (100 to 108 atoms): 30 to 36 s each on one H100.", "search for a molecule's low forms with the learned potential OrbMol-v2, 3 runs (4 to 8 atoms): 14 to 21 s each on 8 vCPUs (AMD EPYC, Intel Xeon).", "r²SCAN+rVV10 relaxation of a molecule in our DFT code, with the learned potential OrbMol-v2 choosing the steps, 3 runs (4 to 8 atoms): 13 to 26 s each on 16 vCPUs (AMD EPYC).", "r²SCAN+rVV10 single point of a molecule in our DFT code, with a search for lower electronic states, 3 runs (4 to 8 atoms): 29 to 36 s each on 8 vCPUs (AMD EPYC).", "rev-vdW-DF2 single point of a molecule in our DFT code, with a search for lower electronic states, 3 runs (4 to 8 atoms): 18 to 36 s each on 8 vCPUs (AMD EPYC).", "RPBE single point of a molecule in our DFT code, with a search for lower electronic states, 3 runs (4 to 8 atoms): 10 to 14 s each on 8 vCPUs (AMD EPYC).", "HSE06-D3(BJ) single point of a molecule in our DFT code, with a search for lower electronic states, 3 runs (4 to 8 atoms): 20 to 43 s each on 8 vCPUs (AMD EPYC).", "ωB97M-V single point of a molecule in our DFT code, with a search for lower electronic states, 3 runs (4 to 8 atoms): 63 to 83 s each on 8 vCPUs (AMD EPYC)."]}